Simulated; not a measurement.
{"property": "adsorption energy", "adsorbate": "AlEt3", "adsorbate_name": "triethylaluminium", "adsorbate_formula": "C6H15Al", "surface": "bare θ-TaN(0001), ending in Ta", "series": ["Adsorption of compounds of Al on bare θ-TaN(0001), ending in Ta, changing the ligands"], "definition": "The energy of the slab with one adsorbate, less those of the relaxed clean slab and the free adsorbate, so that a negative one means binding. It has no zero-point, thermal or spin–orbit term.", "method": "Plane-wave PAW DFT, with a dipole correction and Gaussian smearing of 0.2 eV, extrapolated to none. r²SCAN+rVV10 relaxed the slabs at a cutoff of 570 eV with a shifted 2×2 mesh, and their energies are single points with a shifted 3×3 mesh. rev-vdW-DF2 and vdW-DF2 each relaxed the lowest structure and its references again, with no search of its own (so a looser form may be lower in it) and with the slab scaled to its own lattice, at 510 eV (570 for vdW-DF2). The free adsorbate is in a box, at Γ with 0.01 eV of smearing, relaxed from a conformer that the learned potential OrbMol chose. The DFT code's cutoffs are the middle of a smooth edge, and its single points have its search for lower electronic states. The slab's runs have no spin.", "slab": "The slab was cut from the bulk crystal, with 7 atomic layers, and Ta outermost on both sides. The lowest 3 are held at the bulk's places. Its cell has 48 Ta and 36 N, and one adsorbate on one side, which is 1.12 per nm².", "search": "The learned potential PET-MAD with D3 and another learned potential proposed poses from 240 starts and 48 further moves. DFT took a few steps in 10 trials, and went on to relax 3. The search was for the whole molecule, and didn't look for its reactions, whose products may lie much lower. Starts were put in contact, so a barrier may lie between the gas and a structure here.", "known_errors": "Against 5 measured energies of small molecules on RuO₂, IrO₂ and TiN, r²SCAN+rVV10 failed our check. It missed them by 0.47 eV on average (41% of their mean), mostly binding too strongly. The other methods' errors in the energies were 31% in rev-vdW-DF2, 17% in vdW-DF2 and 36% in RPBE. None of those adsorbates had Al. Against the RPA on its own structures, on Cu, Ru, Mo and TiN, r²SCAN+rVV10 bound molecules more strongly by 0.42 eV on average (44%, in 38 cases), and atoms and radicals by 0.45 eV (12%, in 17). rev-vdW-DF2 did so by 21% and 13%. In 70 random cases, two searches that were at least as thorough as this one differed by over 0.05 eV in five (by up to 1.2 eV, or about 50%), and in a sixth only one of them found a minimum with the molecule whole. So a lower structure is missed in a few per cent or more. In 25 cases, 1.3 to 2 times the area moved the energy by 0.02 eV on average (1%), and 0.19 at most. On ten metallic faces two more held layers moved CO's and O's energies by 0.06 eV on average (2%), and by 0.13 at most.", "notes": ["θ-TaN has the structure of WC, and isn't the usual hexagonal phase, ε. Barrier films are mostly cubic or amorphous.", "The energies count from a single molecule, but its vapour can be largely dimers or larger clusters, from which it would bind less strongly.", "The energies here count from a higher, metastable form."], "adsorption_energy_eV": {"r²SCAN+rVV10": -3.08, "rev-vdW-DF2": -2.64, "vdW-DF2": -1.46}, "agreement": "The 3 functionals agree on the sign. They span 1.62 eV, or 53% of r²SCAN+rVV10's value.", "log10_of_the_desorption_rate_per_s": {"about": "Only an estimate, which takes the binding energy for the barrier. Its prefactor of 1e16 per second is assumed, and could be off by two or three powers of ten. Each 0.1 eV of error in the energy is about another, and r²SCAN+rVV10 mostly binds too strongly, so the true rate is probably higher, and may lie outside the range. A reaction may come first.", "150 °C": {"r²SCAN+rVV10": -21, "range_over_the_functionals": [-21, -1]}, "300 °C": {"r²SCAN+rVV10": -11, "range_over_the_functionals": [-11, 3]}}, "in_r²SCAN+rVV10": {"geometry": {"about": "A bond here is a distance within 0.4 Å of the sum of two covalent radii, or 0.3 Å with H.", "binding": "Its Al is bonded to 3 Ta of the surface; 3 of its H are each bonded to 1 Ta of the surface; 3 of its C are each bonded to 1 Ta of the surface.", "bonds_to_the_surface": {"adsorbate Al (which had bonds to 3 C) to surface Ta (which had 3 N among its neighbours)": {"ang": [2.76, 2.76, 2.76], "bond_index_ICOBI": [0.31, 0.31, 0.31]}, "adsorbate H (which had bonds to 1 C) to surface Ta (which had 3 N among its neighbours)": {"ang": [2.09, 2.1, 2.1], "bond_index_ICOBI": [0.11, 0.1, 0.1]}, "adsorbate C (which had bonds to 1 C, 2 H and 1 Al) to surface Ta (which had 3 N among its neighbours)": {"ang": [2.6, 2.61, 2.61], "bond_index_ICOBI": [0.25, 0.25, 0.25]}}, "height_of_its_lowest_Al_over_the_outermost_Ta_ang": 2.2, "its_most_changed_bonds_free_and_adsorbed_ang": {"Al–C": [[1.963, 2.023], [1.963, 2.021], [1.963, 2.02]], "C–H": [[1.099, 1.152], [1.099, 1.149], [1.099, 1.148], [1.092, 1.095]]}, "angles_free_and_adsorbed_deg": {"at its bonded Al": [[119.9, 120.0, 120.1], [114.8, 115.1, 115.5]]}, "largest_move_in_the_slab_but_for_H_ang": {"Ta": 0.08}, "shortest_distance_to_its_periodic_images_ang": 3.86}, "parts_of_the_energy_eV": {"straining_the_slab": 0.19, "straining_the_adsorbate": 0.68, "between_its_periodic_images_without_the_slab": -0.02, "joining_the_two_in_those_shapes": -3.93}, "rVV10's_term_within_the_whole_eV": -0.83, "bader_charges_e": {"warning": "Some basins in these runs were ill defined or lay off the nuclei, so these charges are less sure than usual.", "net_on_the_adsorbate's_atoms": -0.61, "at_its_closest_bonds_before_and_after": {"adsorbate Al (which had bonds to 3 C)": [2.32, 1.84], "adsorbate H (which had bonds to 1 C)": [-0.03, -0.09], "adsorbate C (which had bonds to 1 C, 2 H and 1 Al)": [-0.7, -0.73], "surface Ta (which had 3 N among its neighbours)": [0.79, 0.9]}}, "dipole_of_the_free_adsorbate_debye": 0.01, "work_function_clean_and_covered_eV": [5.23, 4.0], "d_band_centre_of_the_clean_site_from_the_fermi_level_eV": {"Ta": 1.42}, "other_relaxed_structures": [{"binding": "Its Al is bonded to 3 Ta of the surface; 3 of its H are each bonded to 1 Ta of the surface; 3 of its C are each bonded to 1 Ta of the surface.", "closest_bonds": ["adsorbate Al (which had bonds to 3 C) to surface Ta (which had 3 N among its neighbours), 2.75 Å", "adsorbate Al (which had bonds to 3 C) to surface Ta (which had 3 N among its neighbours), 2.75 Å"], "energy_from_the_same_zero_eV": -3.01}, {"binding": "Its Al is bonded to 3 Ta of the surface; 2 of its C are each bonded to 1 Ta of the surface; 2 of its H are each bonded to 1 Ta of the surface.", "closest_bonds": ["adsorbate Al (which had bonds to 3 C) to surface Ta (which had 3 N among its neighbours), 2.78 Å", "adsorbate Al (which had bonds to 3 C) to surface Ta (which had 3 N among its neighbours), 2.78 Å"], "energy_from_the_same_zero_eV": -3.0}], "structure": {"about": "In Å, from the slab's nearest atom, with z along the outward normal.", "cell_ang": [[10.15, 0.0, 0.0], [-5.075, 8.79, 0.0], [0.0, 0.0, 30.0]], "adsorbate": ["Al 0.86 1.50 2.15", "C -1.45 2.88 3.42", "C -0.19 3.17 2.60", "H -2.02 3.80 3.62", "H -2.12 2.19 2.90", "H -1.19 2.44 4.39", "H 0.52 3.78 3.17", "H -0.50 3.94 1.81", "C 0.78 -1.19 3.42", "C -0.08 -0.24 2.59", "H 1.03 -0.75 4.39", "H 0.28 -2.15 3.60", "H 1.73 -1.43 2.91", "H -0.58 -0.90 1.79", "H -0.97 0.07 3.15", "C 3.21 2.78 3.43", "C 2.83 1.55 2.61", "H 2.94 3.71 2.92", "H 2.69 2.78 4.40", "H 4.28 2.83 3.63", "H 3.00 0.63 3.17", "H 3.65 1.45 1.82"], "nearest_atoms_of_the_slab": ["Ta 0.00 0.00 0.00", "Ta -0.01 3.00 0.00", "Ta 2.59 1.51 0.00", "Ta -2.55 -1.43 -0.07", "Ta 5.11 0.02 -0.07", "Ta 0.02 5.92 -0.07", "Ta 0.03 -2.92 -0.08", "Ta -2.55 4.44 -0.08", "Ta 5.11 2.99 -0.08", "Ta -2.56 1.51 -0.08", "Ta 2.57 -1.46 -0.08", "Ta 2.57 4.46 -0.08", "N -1.68 0.04 -1.53", "N 0.86 1.50 -1.48", "N 3.40 0.04 -1.52", "N 0.86 4.44 -1.53", "N 0.86 -1.43 -1.53", "N -1.68 2.97 -1.53", "N 3.40 2.97 -1.53"]}}, "as_the_other_functionals_relaxed_it": {"rev-vdW-DF2": {"lattice_longer_by_percent": 0.3, "bond_from_its_Al_to_Ta_ang": 2.77}, "vdW-DF2": {"lattice_longer_by_percent": 2.7, "bond_from_its_Al_to_Ta_ang": 2.88}}, "orbital_levels_from_the_vacuum_eV": {"about": "An empty level within 1.2 eV of the vacuum is left out.", "r²SCAN+rVV10": {"free_adsorbate": {"highest_filled": -5.91}}}, "runs_below": "They are those on the slab with its adsorbate, and any that ran out of memory. The references' had like inputs, and are left out with their warnings. The first steps were stopped after six on purpose, which the DFT code can call a failure.", "run_times": ["relaxations with a learned potential, and not DFT (106 atoms): 26 s on one shared H100.", "search for poses with the learned potential PET-MAD-S 1.6.0 and D3 (106 atoms): 1,418 s on 16 vCPUs (AMD EPYC).", "r²SCAN+rVV10 first steps from several poses in the DFT code, 3 runs (106 atoms): 423 to 1,363 s each on 8 vCPUs (AMD EPYC).", "r²SCAN+rVV10 relaxation, 2 runs (106 atoms): 159 to 336 s each on 8 vCPUs (AMD EPYC).", "run in the DFT code that needed more memory, 2 runs: 762 to 884 s each on 8 vCPUs (AMD EPYC).", "r²SCAN+rVV10 single point (106 atoms): 763 s on 16 vCPUs (AMD EPYC).", "r²SCAN+rVV10 single point, 2 runs (106 atoms): 2,058 to 2,365 s each on 8 vCPUs (Intel Xeon).", "rev-vdW-DF2 relaxation (106 atoms): 207 s on 8 vCPUs (AMD EPYC).", "rev-vdW-DF2 single point (106 atoms): 661 s on 8 vCPUs (Intel Xeon).", "vdW-DF2 relaxation (106 atoms): 1,203 s on 8 vCPUs (Intel Xeon).", "vdW-DF2 single point (106 atoms): 245 s on 8 vCPUs (Intel Xeon)."]}